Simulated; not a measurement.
{"step": "BH* → B* + H*", "face": "Pt(111)", "about": "Part of a network of reactions for the thermal atomic layer deposition of Pt on itself. The slab was cut from the crystal at rev-vdW-DF2's lattice (a = 3.954 Å), and is 6.8 Å thick, with its lowest 50% of atoms held. In rev-vdW-DF2's tests of this slab with Cl, CO and an adatom, a finer k-mesh than the energies' moved an energy of adsorption by up to 0.02 eV (1.5%), a wider cell (where the site was the same) by 0.03 eV (1.7%), and more held layers by 0.04 eV (2.7%), where the percentages are of those energies' mean size.", "method": "Plane-wave PAW DFT in our DFT code. rev-vdW-DF2 made the structures and vibrations, from starts that learned potentials proposed, and r²SCAN+rVV10, optB88-vdW and RPBE are single points on those structures. optB88-vdW is close kin to rev-vdW-DF2, so their agreement shows little, and RPBE has no dispersion, so it binds large fragments too weakly. A star marks what is adsorbed. Each fragment is alone in its cell on a clean face, where a film that grows is crowded and rough. Energies are electronic, with no zero-point energy unless they say so. The slab is Pt76, with its lowest 38 atoms held, in a cell of 1.29 nm² by 22.5 Å, with a dipole correction. Its k-mesh is 2×2 shifted for structures and 3×3 shifted for energies, which are extrapolated from a Gaussian smearing of 0.2 eV. Each energy had a search for lower electronic states. rev-vdW-DF2's also tested for a magnet, and the other methods have spin only where it found one. Wavenumbers are with the slab held still, so by the reduced mass the stretch of a bond to one of its atoms is too low, by up to about half where that atom is much the lighter. Reactants and products are each at their lowest found, and apart, from runs that aren't among those timed here. Atoms count as bonded within 1.22 times the sum of their covalent radii plus 0.1 Å, and hollows of different stacking aren't told apart.", "search": "The learned potential PET-MAD began 18 scans and 40 guesses with the bonds half made, and refined the lowest, which it also tried at 24 other places. Another learned potential climbed from 32 copies of the lowest tops. DFT tried 3 of the lowest paths, and a lower one may exist. Moves between sites and conformers are taken to be faster than the step. One calculator jumped between all these structures, which is the likely cause of any warning on its trajectory's energy.", "known_errors": ["Against 15 barriers of small molecules on Ru, Rh, Ir and NiAl, derived from measurements (three are those of functionals that match molecular beams, one of them RPBE), the mean absolute error was 0.41 eV (46% of the mean size) in rev-vdW-DF2, 0.50 (55%) in r²SCAN+rVV10, 0.35 (39%) in optB88-vdW and 0.16 (18%) in RPBE. On average rev-vdW-DF2 put the 7 from the gas 0.56 eV (77%) too low, the 5 splittings on the surface 0.29 eV (31%) too low and the 3 recombinations 0.28 eV (22%) too high. In rev-vdW-DF2, 29 differences between them of over 0.2 eV (0.87 on average) were 58% off, and 86% had the right sign. So rev-vdW-DF2 missed our pass mark (0.2 eV and 25%, with differences under 50% off and 85% right in sign). RPBE met it. Trends between faces are barely tested. No measured case had a halogen, a precursor or a large ligand, or was on Mo or a silicide.", "A random 162 steps were searched again on PET-MAD alone, about three times as hard and from another seed. In rev-vdW-DF2 its top was over 0.1 eV lower (about 14% of a typical barrier) in 24, and that much higher in 11. Only 10 of the lower ones were converged saddles that lead to the products, and those were at most 0.5 eV lower.", "As a test of the program alone, VASP made r²SCAN+rVV10 single points on the same structures for 1099 steps of smaller fragments without spin. Its barriers differed from our DFT code's by a mean 0.004 eV (0.6% of their mean size), and by at most 0.03."], "outcome": "The top is a saddle that was converged on DFT's forces, with a negative curvature along its mode. DFT relaxations from its two sides gave the structures before and after it. Those could stop at 0.05 eV/Å, so either may be a shelf and no true minimum.", "top_above_the_reactants_eV": {"rev-vdW-DF2": 0.56, "r²SCAN+rVV10": 0.39, "optB88-vdW": 0.67, "RPBE": 0.73, "range": "0.34 eV, 58% of their mean size (0.28 eV without RPBE)"}, "reaction_energy_eV": {"rev-vdW-DF2": 0.28, "r²SCAN+rVV10": 0.11, "optB88-vdW": 0.41, "RPBE": 0.46, "range": "0.35 eV, 111% of their mean size (0.30 eV without RPBE)", "signs": "agree"}, "rates": {"about": "By transition-state theory, at kT/h over the highest in free energy of the top and the two sides, with no tunnelling, diffusion or count of equivalent paths. Where two fragments meet, a constant is per site, and is to be multiplied by both coverages. The adsorbate's atoms vibrate harmonically on a rigid slab, with imaginary modes and those under 50 cm⁻¹ raised to that, which understates the entropy of what is loosely bound.", "°C": [200, 300, 400], "forward": {"rev-vdW-DF2_zero_point_change_to_the_top_eV": -0.06, "rev-vdW-DF2_prefactor_over_the_top_at_300_°C_per_s": "6.7e+12", "log10_rate_constant_per_s": {"rev-vdW-DF2": [7.5, 8.5, 9.1], "r²SCAN+rVV10": [9.3, 9.9, 10.4], "optB88-vdW": [6.3, 7.5, 8.3], "RPBE": [5.6, 6.9, 7.8], "range": [3.7, 3.0, 2.6], "range_without_RPBE": [3.0, 2.4, 2.1]}}, "backward": {"rev-vdW-DF2_zero_point_change_to_the_top_eV": 0.01, "rev-vdW-DF2_prefactor_over_the_top_at_300_°C_per_s": "9.9e+12", "log10_rate_constant_per_s": {"rev-vdW-DF2": [9.8, 10.4, 10.8], "r²SCAN+rVV10": [9.9, 10.5, 10.9], "optB88-vdW": [10.1, 10.6, 11.0], "RPBE": [10.0, 10.5, 10.9], "range": [0.3, 0.2, 0.2], "range_without_RPBE": [0.3, 0.2, 0.2]}}}, "in_rev-vdW-DF2": {"apart": {"BH*": "B to 3 Pt", "B*": "B to 3 Pt", "H*": "H to 3 Pt"}, "along_the_path": {"before": {"eV_against_the_top_on_the_structures_mesh": -0.57, "parting_B1–H2_Å": 1.2, "bonded": "B to 3 Pt"}, "top": {"eV_against_the_top_on_the_structures_mesh": 0.0, "parting_B1–H2_Å": 1.69, "bonded": "B to 3 Pt; H to 1 Pt"}, "after": {"eV_against_the_top_on_the_structures_mesh": -0.12, "parting_B1–H2_Å": 2.43, "bonded": "B to 3 Pt; H to 1 Pt"}}, "at_the_top": {"bonds_to_the_slab_Å": {"B1–Pt(s)": [1.97, 1.97, 2.01], "H2–Pt(s)": [1.63]}, "bader_charge_e": 0.74, "bader_charges_e": {"B1": 0.76, "H2": -0.02}, "work_function_eV": {"clean": 5.95, "with_it": 5.81}, "d_band_centre_of_the_bonded_atoms_when_clean_eV": -2.18, "largest_move_of_a_slab_atom_Å": 0.31, "wavenumbers_cm-1": "467i 448 470 568 575 1935", "structure_Å": "B1 0.00 0.00 0.98; H2 -0.59 -1.38 1.76; Pt(s) -0.73 -1.69 0.17; Pt(s) -1.04 1.42 0.10; Pt(s) 1.75 0.21 0.10"}}, "run_times": ["a search for a fragment's poses with the learned potential PET-MAD (78 atoms): 111 s on 16 vCPUs (AMD EPYC).", "a search for a step's saddles with the learned potential PET-MAD (78 atoms): 594 s on 16 vCPUs (AMD EPYC).", "rev-vdW-DF2 search for a saddle and its ends in our DFT code, with the learned potential PET-MAD choosing the steps, 2 runs (78 atoms): 619 to 967 s each on 16 vCPUs (AMD EPYC).", "rev-vdW-DF2 relaxation of a slab in our DFT code (76 atoms): 85 s on 16 vCPUs (Intel Xeon).", "rev-vdW-DF2 single point on a slab in our DFT code, with a search for lower electronic states, 3 runs (76 to 78 atoms): 46 to 482 s each on 16 vCPUs (AMD EPYC, Intel Xeon).", "r²SCAN+rVV10 single point on a slab in our DFT code, with a search for lower electronic states, 2 runs (76 to 78 atoms): 208 to 263 s each on 16 vCPUs (AMD EPYC).", "optB88-vdW single point on a slab in our DFT code, with a search for lower electronic states, 2 runs (76 to 78 atoms): 71 to 184 s each on 16 vCPUs (AMD EPYC, Intel Xeon).", "RPBE single point on a slab in our DFT code, with a search for lower electronic states, 2 runs (76 to 78 atoms): 78 to 148 s each on 16 vCPUs (AMD EPYC, Intel Xeon).", "searches for saddles and their ends with a learned potential, and not DFT (78 atoms): 18 s on one shared H100.", "rev-vdW-DF2 force constants of an adsorbate by finite differences in our DFT code (78 atoms): 301 s on 16 vCPUs (Intel Xeon)."]}